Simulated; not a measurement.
{"formula": "C10H18MnN4O10", "space_group": "C2/m", "property": "lattice thermal conductivity", "of": {"temperature_K": 300}, "method": {"name": "the phonons' Boltzmann equation by relaxation times, with three-phonon and isotope scattering but none by spins, and wave-like tunnelling between branches, on forces from r²SCAN+U+rVV10", "program": "The DFT code and phono3py 4.13, with our own scripts for the force constants", "known_error": "In our tests near 300 K, some in PBEsol, crystals that were too anharmonic for this method or had imaginary modes came out at 0.3 to 4 times the measured value."}, "notes": ["The forces are those of the ferromagnetic state that was calculated, at 0 K. Heat that the spins carry is left out, and so is their scattering of phonons. That scattering would lower the lattice's part, above all where the spins are disordered. In our test at 300 K, MnF₂, MnO and MnTe, and NiO and Fe₂O₃ with a U, came out at 0.7 to 1.4 times their measured conductivities, but Cr₂O₃ at 3.4 times.", "Hydrogen's zero-point motion is large, and its effect on the force constants is left out. An element's sites are numbered in the order in which the structure lists them.", "Wavevectors q are in the reciprocal axes of the conventional cell.", "The remaining notes are on the crystal's structure and ground state.", "In our tests on oxides of divalent Mn or Ni, the gap in r²SCAN with a U was mostly too narrow, by up to 1.8 eV.", "r²SCAN+U+rVV10 can choose the wrong magnetic order, or give one to a crystal that really has none."], "caution": "Some of these results are doubtful; see the notes after them.", "values": {"conductivity_W_per_m_K": null}, "structure": {"cell": {"a": 18.991, "b": 6.489, "c": 6.176, "beta": 98.78}, "sites": [["N", "4i", 0.1081, 0, 0.8949], ["N", "4i", 0.1661, 0, 0.0465], ["H", "4i", 0.0638, 0, 0.57], ["H", "4i", 0.1808, 0, 0.432], ["H", "4i", 0.2742, 0, 0.1137], ["H", "4i", 0.3883, 0, 0.3748], ["H", "4i", 0.3959, 0, 0.1245], ["H", "8j", 0.0087, 0.3246, 0.7253], ["H", "8j", 0.0701, 0.3259, 0.2251], ["Mn", "2a", 0, 0, 0], ["C", "4i", 0.1133, 0, 0.6826], ["C", "4i", 0.1785, 0, 0.6064], ["C", "4i", 0.2296, 0, 0.9813], ["C", "4i", 0.2391, 0, 0.7611], ["C", "4i", 0.3119, 0, 0.6928], ["O", "4i", 0.3148, 0, 0.493], ["O", "4i", 0.3657, 0, 0.8438], ["O", "4i", 0.4237, 0, 0.2721], ["O", "8j", 0.0313, 0.234, 0.2519]], "relaxed_in": "r²SCAN+U+rVV10 (U = 1.7 eV on Mn)", "starting_structure": "a measured one from the Crystallography Open Database"}, "ground_state": {"method": "r²SCAN+U+rVV10", "program": "dft", "energy_above_hull_meV_per_atom": 186, "magnetic_order": "ferromagnetic", "kind_of_order_is_decided_in_this_method": false}, "notes_on_the_results": {"notes": ["The conductivity isn't settled, since the fitted force constants give imaginary phonons, among them one of 14i cm⁻¹ at the zone-boundary point q = (1, 0, 0) (in the Brillouin zone of C2/m), moving the atoms mostly along b, with 49% of its kinetic energy on O (24% on O4 and 12% on O3), 21% on Mn, 12% on C and 12% on N, so the crystal may be unstable at 0 K in this method, though the error from the fit or the k-points can be as large in a soft mode.", "With the imaginary modes simply left out, phono3py gives 1.8 W/(m K) at 300 K, as a mean over directions, with principal values from 0.75 to 2.9. That is by relaxation times and tunnelling, and without four-phonon scattering. It may be far off, and counts as no value. In our test in DFT, five real crystals with modes of up to 110i cm⁻¹ came out at 0.3 to 1.9 times their measured conductivities.", "Its harmonic spectrum, by frozen waves, leaves it unsettled whether any mode is imaginary. The lowest came out at 7i cm⁻¹ at the zone-boundary point q = (1, 0, 0).", "The remaining notes are on the crystal's structure and ground state.", "Its volume ends 6% smaller than in the measured structure from which it began. The calculation leaves out thermal and zero-point expansion.", "The magnetic order is undecided, since the lowest states are too close to rank with confidence.", "The gap depends on the order: in r²SCAN+U+rVV10 and on the same k-points, another state, with opposed spins and no net moment, has a gap that is 0.06 eV wider."]}, "run_times": {"this_property": ["Drawing of randomly displaced supercells: 8 s on 4 vCPUs (AMD EPYC).", "r²SCAN+U+rVV10 single point, 74 runs (spin-polarised): from 24 s (129 atoms, 2×2×2 k-mesh) to 2.1 min (215 atoms, 2×2×2 k-mesh) on 16 vCPUs (Intel Xeon), summing to 67 min.", "PBEsol+U single point (43 atoms, 24 k-points, spin-polarised): 24 s on 4 vCPUs (Intel Xeon).", "PBEsol+U relaxation, 2 runs (43 atoms, spin-polarised): 27 s (96 k-points, 2 steps) and 30 s (24 k-points, 10 steps) on 16 vCPUs (Intel Xeon).", "PBEsol+U single point with band energies, 3 runs (43 atoms, 96 k-points, spin-polarised): from 21 s (bands at 26 k-points) to 35 s (bands at 38 k-points) on 16 vCPUs (Intel Xeon), summing to 85 s.", "PBEsol+U DFPT permittivity and Born charges with their ground state (43 atoms, 48 k-points, further k-points of its own for the field's response, spin-polarised): 94 s on 16 vCPUs (Intel Xeon).", "phono3py, harmonic phonons, after a fit of force constants to given forces (43 atoms, 90 q-points): 11 min on 16 vCPUs (AMD EPYC).", "phono3py, phonon Boltzmann transport by relaxation times with three-phonon scattering, after a fit of force constants to given forces (43 atoms, 90 q-points): 14 min on 16 vCPUs (AMD EPYC).", "Together these used 26 vCPU-hours."]}}